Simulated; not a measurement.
{"formula": "Ga2GeS", "space_group": "I-42d", "property": "surface energy and band edges", "of": {"face": "(1 1 0)", "termination": "Ga2GeS, with Ga2GeS at 1.97 Å beneath it as cut"}, "method": {"name": "r²SCAN on a slab, with HSE06 for the band edges that are marked so", "program": "dft", "known_error": "In our tests on ten faces, ionisation energies were on average 0.4 eV off in HSE06 and 0.8 in r²SCAN, and up to 1.1 and 1.7 too low (MgO), and seven faces' affinities 0.3 and 0.4 eV off on average, and up to 0.9 and 1.2; the surface energy is untested."}, "notes": ["The cut breaks 4.5 Ga–Ge (2.41 Å) and 4.5 Ga–S (2.45 Å) bonds per nm², for the two new faces together.", "The slab is bare and stoichiometric. A learned potential (PET-OMat) chose its cut and starting positions, from which r²SCAN relaxed it, with its middle held. A reconstruction may have been missed.", "The remaining notes are on the crystal's structure and ground state.", "The gap in r²SCAN is typically 20 to 30% too narrow, by our tests."], "structure": {"cell": {"a": 5.582, "c": 11.331}, "sites": [["Ga", "8d", 0.2438, 0.25, 0.125], ["Ge", "4a", 0, 0, 0], ["S", "4b", 0, 0, 0.5]], "relaxed_in": "r²SCAN", "starting_structure": "a calculated one from the Alexandria database", "slab": {"atoms": 40, "thickness_A": 19.7, "surface_cell": {"a": 6.9, "b": 6.9, "gamma": 110.3}}}, "values": {"surface_energy_J_per_m2": 0.66, "ionisation_energy_eV": 5.19, "electron_affinity_eV": 4.01, "ionisation_energy_hse06_eV": 5.36, "electron_affinity_hse06_eV": 3.8, "gap_at_face_eV": 1.18, "tensile_surface_stress_averaged_over_directions_N_per_m": 0.6, "outer_atoms_move_out_from_slab_middle_A": {"Ga": -0.42, "Ge": 0.5, "S": -0.05}}, "ground_state": {"method": "r²SCAN", "program": "dft", "energy_above_hull_meV_per_atom": 11, "magnetic_order": "none"}, "run_times": {"this_property": ["The learned potential PET-OMat, first guess at the structure, which DFT may not use (8 atoms): 8 s on 4 vCPUs (AMD EPYC).", "The learned potential PET-OMat, screening and relaxations of candidate slabs, 3 runs (at most 128 atoms): from 41 s (1 face) to 3.0 min (13 faces) on 16 vCPUs (Intel Xeon), summing to 4.4 min.", "r²SCAN relaxation in a fixed cell, 8 runs (cell with vacuum): from 18 s (24 atoms, 9 k-points, 5 steps) to 1.9 min (64 atoms, 8 k-points, 8 steps) on 16 vCPUs (AMD EPYC), summing to 7.1 min.", "r²SCAN single point, 10 runs: from 9 s (8 atoms, 63 k-points) to 96 s (8 atoms, 1,040 k-points) on 4 vCPUs (AMD EPYC), summing to 5.0 min.", "r²SCAN single point, 13 runs: from 19 s (32 atoms, 12 k-points, cell with vacuum) to 4.0 min (64 atoms, 48 k-points, cell with vacuum) on 16 vCPUs (AMD EPYC), summing to 12 min.", "r²SCAN single point with band energies, 4 runs (cell with vacuum): from 55 s (40 atoms, 9 k-points, bands at 20 k-points) to 2.2 min (64 atoms, 18 k-points, bands at 18 k-points) on 16 vCPUs (AMD EPYC), summing to 6.0 min.", "r²SCAN single point with band energies (8 atoms, 75 k-points, bands at 1 k-point): 6 s on 4 vCPUs (AMD EPYC).", "HSE06 single point with band energies (8 atoms, 75 k-points, bands at 3 k-points): 31 s on 16 vCPUs (Intel Xeon).", "HSE06 single point, 4 runs (cell with vacuum): from 3.1 min (24 atoms, 4 k-points) to 3.2 h (48 atoms, 6 k-points) on 16 vCPUs (AMD EPYC), summing to 4.0 h.", "Together these used 72 vCPU-hours.", "These runs were for 5 cuts of its faces together."]}}